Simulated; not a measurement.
{"formula": "UTiNb2O10", "space_group": "Fddd", "property": "dielectric response", "method": {"name": "r²SCAN perturbation theory, at 0 K", "program": "dft", "known_error": "In our tests against measurements, in r²SCAN, electronic permittivities under 5, in transition metals' compounds, were typically 10% off (4 crystals), and static ones from 20 to 40 were 16% off (20, mostly measured at room temperature), but no tested crystal had Pa or a heavier actinide."}, "notes": ["The indices and the reflectance, at normal incidence, hold well below the gap and above the vibrations, and the polarisability is by Clausius and Mossotti's relation. A single permittivity is a mean over directions, and the single index and the reflectance follow from the mean electronic permittivity. The principal indices are listed lowest first, and the birefringence is their spread.", "Tensors have x along a and y in the plane of a and b, and a Born tensor is that of the atom at its site's listed position, with a row for each direction of the field. An element's sites are numbered in the structure's order.", "The listed frequencies are harmonic, at Γ and transverse, with each degenerate set given once. Stability away from Γ wasn't calculated.", "The values leave out spin–orbit coupling.", "The remaining notes are on the crystal's structure and ground state.", "Where empty 5f levels set the gap, that in r²SCAN can be far narrower than a hybrid functional's, and we haven't tested it against measurement.", "With spin–orbit coupling a gap in r²SCAN is usually too narrow, so it needn't be nearer the real one than the gap without."], "values": {"static_permittivity": 37.4, "electronic_permittivity": 4.99, "ionic_permittivity": 32.4, "refractive_index": 2.23, "principal_refractive_indices": [2.113, 2.28, 2.305], "birefringence": 0.192, "reflectance_below_the_gap": 0.146, "electronic_polarisability_Å3_per_formula_unit": 26.0, "static_permittivity_tensor": [[45.9, 0, 0], [0, 47.3, 0], [0, 0, 19.1]], "electronic_permittivity_tensor": [[5.2, 0, 0], [0, 5.31, 0], [0, 0, 4.47]], "born_charges_e": [{"site": "U", "mean": 5.22, "tensor": [[5.29, 0, 0], [0, 5.06, 0], [0, 0, 5.32]]}, {"site": "Ti", "mean": 7.34, "tensor": [[7.81, 0, 0], [0, 6.77, 0], [0, 0, 7.44]]}, {"site": "Nb", "mean": 6.83, "tensor": [[6.98, -0.35, 0], [-0.32, 7.89, 0], [0, 0, 5.61]]}, {"site": "O1", "mean": -2.91, "tensor": [[-5.14, 0, -1.27], [0, -2.56, 0], [-1.22, 0, -1.05]]}, {"site": "O2", "mean": -1.39, "tensor": [[-0.68, 0.02, 0], [0, -0.65, 0], [0, 0, -2.84]]}, {"site": "O3", "mean": -2.58, "tensor": [[-0.95, -0.02, 0], [0, -0.95, 0], [0, 0, -5.83]]}, {"site": "O4", "mean": -3.11, "tensor": [[-3.38, 1.16, 0.16], [1.12, -4.82, -0.7], [0.11, -0.62, -1.14]]}], "infrared_active_frequencies_cm-1": [79, 89, 95, 111, 147, 152, 186, 189, 194, 202, 210, 236, 243, 245, 249, 264, 277, 286, 288, 318, 335, 372, 382, 409, 439, 526, 581, 612, 667, 750, 890, 941], "permittivity_that_each_adds": [1.28, 0.45, 1.03, 2.86, 1.18, 0.49, 8.21, 0.83, 6.18, 0.31, 0.01, 0.99, 0.26, 0.03, 0.02, 2.19, 0.16, 0.6, 0.21, 0.0, 0.03, 0.03, 0.65, 1.91, 0.56, 0.78, 0.31, 0.01, 0.08, 0.61, 0.15, 0.0], "other_optical_frequencies_cm-1": [50, 58, 62, 67, 95, 100, 102, 117, 118, 124, 182, 184, 186, 195, 198, 214, 219, 243, 245, 255, 262, 280, 284, 297, 297, 299, 300, 316, 357, 365, 376, 381, 406, 455, 511, 521, 522, 577, 607, 669, 708, 763, 820, 828, 863, 911, 938, 956, 985], "highest_polar_longitudinal_frequency_cm-1": 1014}, "structure": {"origin_choice": 2, "cell": {"a": 7.239, "b": 12.479, "c": 16.902}, "sites": [["U", "8a", 0.125, 0.125, 0.125], ["Ti", "8b", 0.125, 0.125, 0.625], ["Nb", "16g", 0.125, 0.125, 0.4029], ["O", "16f", 0.125, 0.3289, 0.125], ["O", "16g", 0.125, 0.125, 0.0197], ["O", "16g", 0.125, 0.125, 0.5085], ["O", "32h", 0.0746, 0.2735, 0.8744]], "relaxed_in": "r²SCAN", "starting_structure": "a calculated one from the Materials Project"}, "ground_state": {"method": "r²SCAN", "program": "dft", "energy_above_hull_meV_per_atom": 0, "magnetic_order": "none"}, "notes_on_the_results": {"notes": ["Of the 32.4 that the ions add to the mean permittivity, 8.21 comes from the vibration at 186 cm⁻¹ (kinetic energy 69% O and 12% Ti), 6.18 from that at 194 cm⁻¹ (72% O and 20% Nb) and 2.86 from that at 111 cm⁻¹ (62% Nb and 29% Ti). The lowest vibration that adds 0.1 or more is at 79 cm⁻¹ (46% U, 29% Nb, 14% O and 10% Ti), and adds 1.28. The polar vibrations' mean frequency, weighted by what each adds and taken over inverse squares, is 164 cm⁻¹.", "The lowest optical vibration's kinetic energy is 47% O and 42% U, and the highest one's 92% O.", "The structure's symmetry forbids piezoelectricity."]}, "run_times": {"this_property": ["r²SCAN DFPT Γ-point phonons, permittivity and Born charges with their ground state (28 atoms, 45 k-points, 384-point k-mesh for the field's response in a reduced basis): 30 min on 16 vCPUs (AMD EPYC)."]}}